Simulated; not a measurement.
{"formula": "Li3PaS4", "space_group": "P2/c", "property": "Bader charges", "method": {"name": "r²SCAN, with Bader's analysis of the density", "program": "our DFT code", "known_error": "In our tests on over 100 crystals, our DFT code's and VASP's mean charges of an element differed by 0.01 e in the median, and by about 0.3 e at most, in perchlorates, where our DFT code's match a calculation with all the electrons."}, "notes": ["Sites are numbered by element in the order of the structure's list, and are given only where an element's atoms differ by 0.05 e or more.", "A Bader charge is not an oxidation state: in a salt it's usually smaller, and in an alloy it also counts how the atoms share the space.", "Our own script averages the atoms' charges, and gives any maximum of the density on a bond between two like atoms of a non-metal or metalloid to those atoms.", "The values leave out spin–orbit coupling.", "The remaining notes are on the crystal's structure and ground state.", "Few compounds of Pa have been made, so a missing competing phase is likelier than usual.", "The gap in r²SCAN is typically 20 to 30% too narrow, by our tests.", "With spin–orbit coupling a gap in r²SCAN is usually too narrow, so it needn't be nearer the real one than the gap without."], "structure": {"cell": {"a": 6.499, "b": 7.621, "c": 6.678, "beta": 110.1}, "sites": [["Li", "2e", 0, 0.0993, 0.25], ["Li", "2e", 0, 0.645, 0.25], ["Li", "2f", 0.5, 0.8833, 0.25], ["Pa", "2f", 0.5, 0.3531, 0.25], ["S", "4g", 0.2465, 0.1246, 0.0083], ["S", "4g", 0.2599, 0.387, 0.5002]], "relaxed_in": "r²SCAN", "starting_structure": "a calculated one from the Alexandria database"}, "values": {"mean_charges_e": {"Li": 0.91, "Pa": 2.34, "S": -1.27}, "charges_of_unlike_sites_e": {"S1": -1.32, "S2": -1.22}, "mean_basin_volumes_Å3": {"Li": 3.9, "Pa": 18.3, "S": 31.4}}, "ground_state": {"method": "r²SCAN", "program": "our DFT code", "energy_above_hull_meV_per_atom": 0, "magnetic_order": "none"}, "run_times": {"this_property": ["Our DFT code, r²SCAN single point with Bader charges (16 atoms, 120 k-points): 15 s on 16 vCPUs (Intel Xeon)."]}}